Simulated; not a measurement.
{"formula": "CeAg2Ge2", "space_group": "I4/mmm", "property": "Bader charges", "method": {"name": "r²SCAN, with Bader's analysis of the density", "program": "our DFT code", "known_error": "In our tests on over 100 crystals, our DFT code's and VASP's mean charges of an element differed by 0.01 e in the median, and by about 0.3 e at most, in perchlorates, where our DFT code's match a calculation with all the electrons."}, "notes": ["A Bader charge is not an oxidation state: in a salt it's usually smaller, and in an alloy it also counts how the atoms share the space.", "Our own script averages the atoms' charges, and gives any maximum of the density on a bond between two like atoms of a non-metal or metalloid to those atoms.", "Electrons between the atoms, as in an electride, count as an atom's unless the density has a maximum there.", "The remaining notes are on the crystal's structure and ground state.", "r²SCAN leaves the 4f electron of trivalent Ce at the Fermi level, which can make an insulator a metal. A partly filled 4f shell has several states in r²SCAN, and a calculation can end in one that is up to 0.1 eV per atom above the lowest.", "r²SCAN can give a metal moments that are too large, or that the real one lacks, and can choose the wrong order."], "caution": "The crystal's structure or ground state is in some doubt; see the notes after the results.", "values": {"mean_charges_e": {"Ce": 1.54, "Ag": -0.24, "Ge": -0.53}, "mean_basin_volumes_Å3": {"Ce": 22.1, "Ag": 19.6, "Ge": 20.6}}, "structure": {"cell": {"a": 4.308, "c": 11.046}, "sites": [["Ce", "2a", 0, 0, 0], ["Ag", "4d", 0, 0.5, 0.25], ["Ge", "4e", 0, 0, 0.3897]], "relaxed_in": "r²SCAN", "starting_structure": "a measured one from the Crystallography Open Database"}, "ground_state": {"method": "r²SCAN", "program": "our DFT code", "energy_above_hull_meV_per_atom": 0, "magnetic_order": "ferromagnetic", "kind_of_order_is_decided_in_this_method": false}, "notes_on_the_results": {"notes": ["The remaining notes are on the crystal's structure and ground state.", "The magnetic order is undecided, since the lowest states are too close to rank with confidence.", "The magnetic order is in doubt, since the runs that ranked the orders may have filled the orbitals differently.", "An earlier run with moments ended about 35 meV per atom below the ground state that is given, in a state of the electrons that the final runs didn't find again. So the crystal's energy is probably too high by about that, and the differences between its magnetic orders are in doubt."]}, "run_times": {"this_property": ["Our DFT code, r²SCAN single point with Bader charges (5 atoms, 864 k-points, spin-polarised): 86 s on 4 vCPUs (AMD EPYC)."]}}